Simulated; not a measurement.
{"formula": "ScHf2Co", "space_group": "Pnma", "property": "orbital make-up of the electronic states", "method": {"name": "r²SCAN, with Löwdin's projections of the states", "program": "our DFT code", "known_error": "In our tests on 61 crystals, our DFT code and VASP agreed within 0.05 eV on a centre and 1 point on a share nine times in ten, but another choice of orbitals often changes a share by 10 to 60% of itself, and typically moves a centre by 0.1 eV, or by 0.3 for an early metal's d and 0.7 for a metal's p."}, "notes": ["Our DFT code projects the states on free atoms' orbitals, made orthogonal by Löwdin's method, and our own script averages over energy, so counts and shares are approximate.", "A shell's centre is the mean energy of the middle 80% of its filled states, over all its element's atoms, and its marks are the means around their 10% and 90% points. Its count includes its share of the bonds, so a formally empty shell has one too.", "Energies are from the Fermi level, and states are counted down to −12 eV, or −17 for Sc 3d and Hf 5d. A shell may have gaps between its marks, so its centre is a mean and needn't be a level. Weight in a distant band can pull a mark far out, and the centre too.", "Densities of states are of both spins, and are converged to about 5%, except beside narrow peaks and in dips. Those at the Fermi level are averaged over about 0.1 eV, so beside a steep edge they take in its tail.", "The rest of the states lies in shells that aren't named, such as most elements' outer s, or in no orbital, as between the atoms. Most metals' empty p shells aren't projected on, so their neighbours' counts and shares take in part of that weight.", "The d shell of Sc is wide enough to take in part of the neighbours' states, so its weight in the filled states and at the Fermi level can be too high.", "These states are calculated without spin–orbit coupling, which would split Hf 5d.", "The remaining notes are on the crystal's structure and ground state.", "r²SCAN puts the magnetic metals Cr, Fe and Co too low in energy beside many of their compounds, so one that has been made can seem unstable, most of all where that element is among its competing phases."], "structure": {"cell": {"a": 6.144, "b": 8.937, "c": 5.701}, "sites": [["Sc", "4c", 0.0284, 0.25, 0.142], ["Hf", "8d", 0.1725, 0.0616, 0.6773], ["Co", "4c", 0.3853, 0.25, 0.9226]], "relaxed_in": "r²SCAN", "starting_structure": "a calculated one from the Alexandria database"}, "values": {"filled_shells": {"Sc 3d": {"electrons_per_atom": 1.8, "centre_eV": -1.53, "lower_mark_eV": -3.3, "upper_mark_eV": -0.2}, "Hf 5d": {"electrons_per_atom": 3.1, "centre_eV": -1.83, "lower_mark_eV": -3.4, "upper_mark_eV": -0.3}, "Co 3d": {"electrons_per_atom": 7.9, "centre_eV": -2.04, "lower_mark_eV": -2.9, "upper_mark_eV": -1.0}}, "states_at_the_fermi_level_per_eV_per_atom": 0.87, "mean_states_per_eV_per_atom_in_ranges_from_the_fermi_level": {"−1.5 to 0 eV": 0.95, "−0.3 to 0 eV": 1.05, "0 to 0.3 eV": 1.01, "0 to 1.5 eV": 1.03}, "shares_at_the_fermi_level_percent": {"Hf 5d": 47, "Sc 3d": 19, "Co 3d": 15, "the rest": 19}, "states_at_the_fermi_level_per_eV_per_atom_of_its_element": {"Sc 3d": 0.66, "Hf 5d": 0.82, "Co 3d": 0.51}}, "ground_state": {"method": "r²SCAN", "program": "our DFT code", "energy_above_hull_meV_per_atom": 86, "magnetic_order": "none"}, "notes_on_the_results": {"notes": ["Within 1.5 eV of the Fermi level the density of states, per eV and atom and averaged over about 0.1 eV, is highest (1.35) at +1.30 eV. Within 1.5 eV of the Fermi level it is lowest (0.71) at +0.55 eV."]}, "run_times": {"this_property": ["Our DFT code, r²SCAN single point with density of states (16 atoms, 144 k-points, 1,056-point k-mesh for the density of states): 2.1 min on 16 vCPUs (Intel Xeon)."]}}